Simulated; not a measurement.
{"formula": "LiGa(SeO3)2", "space_group": "I-42d", "property": "effective masses", "method": {"name": "r²SCAN without spin–orbit coupling or phonons, as the bare bands' conductivity masses, averaged over each edge's carriers at 300 K", "program": "The DFT code and BoltzTraP2 26.3.1"}, "notes": ["A carrier's mass is the harmonic mean over directions.", "The distance to the next band is the least at one k-point, among the states within 0.1 eV of the edge.", "Values are capped at 50 mₑ. A heavier mass is only rough, and the interpolation's noise can make it far too light.", "Coordinates of k are in the reciprocal axes of the conventional cell.", "The remaining notes are on the crystal's structure and ground state.", "The gap in r²SCAN is typically 20 to 30% too narrow, by our tests."], "caution": "Some of these results are doubtful; see the notes after them.", "structure": {"cell": {"a": 10.565, "c": 9.878}, "sites": [["Li", "8d", 0.0645, 0.25, 0.125], ["Ga", "8d", 0.788, 0.25, 0.125], ["Se", "16e", 0.0536, 0.7254, 0.841], ["O", "16e", 0.0726, 0.7061, 0.253], ["O", "16e", 0.0825, 0.2046, 0.7906], ["O", "16e", 0.1596, 0.6827, 0.4978]], "relaxed_in": "r²SCAN", "starting_structure": "a measured one from the Crystallography Open Database"}, "values": {"electron_mass_mₑ": 3.5, "electron_masses_by_direction_mₑ": {"in the ab plane": 3.6, "along c": 3.4}, "electron_density_of_states_mass_mₑ": 6.7, "effective_density_of_conduction_states_at_300_K_per_cm3": 4.3e+20, "conduction_bottom_at": "near k = (0.38, 0, 0)", "distance_to_the_next_conduction_band_eV": 0.0, "hole_mass_mₑ": 25, "hole_masses_by_direction_mₑ": {"in the ab plane": 20, "along c": "over 50"}, "hole_density_of_states_mass_mₑ": 24, "effective_density_of_valence_states_at_300_K_per_cm3": 2.9e+21, "valence_top_at": "zone-boundary point k = (0.5, 0.5, 0.5)", "distance_to_the_next_valence_band_eV": 0.0}, "ground_state": {"method": "r²SCAN", "program": "dft", "energy_above_hull_meV_per_atom": 0, "magnetic_order": "none"}, "notes_on_the_results": {"notes": ["The valence band comes within 0.02 eV of its top at a point near k = (0.38, 0, 0) too.", "Holes, whose edge lies at the zone-boundary point k = (0.5, 0.5, 0.5): 19.7 mₑ in the ab plane and 52 along c, with a harmonic mean of 24.8. Their band comes within 0.02 eV of that edge at a point near k = (0.38, 0, 0), where the gap counts as direct. Their density-of-states mass, with all bands and valleys, is 23.8 mₑ. Two bands meet at the edge, to within 5 meV."], "on_the_method": {"known_error": "We have no test on bands as narrow as its electrons' and holes', whose masses depend strongly on the functional, and whose real carriers often hop as small polarons."}}, "run_times": {"this_property": ["r²SCAN single point with band energies, 5 runs (40 atoms, 3×3×3 k-mesh): from 20 s (bands at 17 k-points) to 3.7 min (bands at 320 k-points) on 16 vCPUs (AMD EPYC), summing to 9.6 min.", "r²SCAN single point with band energies (40 atoms, 3×3×3 k-mesh, bands at 2 k-points): 28 s on 4 vCPUs (AMD EPYC).", "BoltzTraP2, band interpolation and Boltzmann transport (40 atoms, 13 bands, 196 irreducible k-points): 5 s on 4 vCPUs (AMD EPYC).", "Together these used 2.6 vCPU-hours."]}}